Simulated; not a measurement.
{"formula": "Sc4NbCo5", "space_group": "P4/mmm", "property": "relaxed structure and formation energy", "method": {"name": "r²SCAN", "program": "dft", "known_error": "On magnetic metals in our tests, it missed measured formation enthalpies by 0.08 eV per atom and volumes by 2% on average. Its competing phases and elements may have used any of our builds. Put on one zero, their energies agreed within 0.13 meV per atom in nine of ten, but about one magnetic run in fifty ended in another state."}, "notes": ["A learned potential took the relaxation's first steps, and DFT finished it. No distortion of lower symmetry was looked for, except any that an order of spins or orbitals brings, so the crystal may be unstable against one.", "The hull is built from a list of measured and predicted phases of these elements, in the same method. Most of those were relaxed by a learned potential and then loosely by DFT, which in a few left the potential's cell as it was.", "In our tests the cohesive energies of 22 transition metals missed by 0.4 eV per atom on average, and a compound carries its elements' errors in proportion.", "The states at the Fermi level are averaged over about 0.1 eV.", "A label such as Sc1 counts that element's sites, in the structure's order.", "The formation energy is relative to hcp Sc (ferromagnetic in r²SCAN, unlike the real metal; the moments lower that metal by about 40 meV per Sc atom), bcc Nb and ferromagnetic fcc Co (lower in r²SCAN than its usual form).", "Our list of phases has no other structure of this formula, so none was compared.", "r²SCAN puts the magnetic metals Cr, Fe and Co too low in energy beside many of their compounds, so one that has been made can seem unstable, most of all where that element is among its competing phases. In our tests, the formation energies of CoSb, Co₂P, Zr₂Co, HfCo₂, FeGe, FeSi and Cr₃Si lay about 0.1 to 0.2 eV per atom above measured ones, but those of Pt's alloys with Cr or Fe (CrPt₃, FePt, FePt₃ and Fe₃Pt) lay about as far below.", "r²SCAN can give a metal moments that are too large, or that the real one lacks, and can choose the wrong order."], "caution": "Some of these results are doubtful; see the notes after them.", "values": {"formation_energy_eV_per_atom": -0.268, "energy_above_hull_meV_per_atom": 17, "cohesive_energy_eV_per_atom": 4.89, "band_gap_eV": 0.0, "states_at_fermi_level_per_eV_per_atom": 0.46, "unenhanced_sommerfeld_coefficient_mJ_per_K2_per_mol_of_atoms": 1.08, "density_g_per_cm3": 6.11, "volume_Å3_per_atom": 15.42, "magnetic_order": "antiferromagnetic", "kind_of_order_is_decided_in_this_method": false, "net_moment_μB_per_formula_unit": 0.0, "dimensions_of_bonding": 3, "is_polar": false, "nearest_neighbours_Å": {"Nb–Co": 2.62, "Sc–Co": 2.68}, "neighbours": {"Sc1": "8 Co (4 at 2.68 and 4 at 2.84 Å), 5 Sc at 3.13 Å and 1 Nb at 3.19 Å", "Sc2": "8 Co (4 at 2.71 and 4 at 2.74 Å) and 6 Sc (5 at 3.13 and 1 at 3.15 Å)", "Nb": "8 Co at 2.62 Å, 4 Nb at 3.13 Å and 2 Sc at 3.19 Å", "Co1": "8 Sc at 2.71 Å and 6 Co (4 at 3.13 and 2 at 3.19 Å)", "Co2": "4 Nb at 2.62 Å, 5 Co (1 at 2.81 and 4 at 3.13 Å) and 4 Sc at 2.84 Å", "Co3": "8 Sc (4 at 2.68 and 4 at 2.74 Å) and 5 Co (4 at 3.13 and 1 at 3.19 Å)"}, "lowest_mixture_of_other_formulas": [{"formula": "Sc5NbCo6", "space_group": "Immm", "share_of_atoms": 0.96, "formation_energy_eV_per_atom": -0.292, "structure_is_from": "Alexandria"}, {"formula": "NbCo", "space_group": "Pm-3m", "share_of_atoms": 0.04, "formation_energy_eV_per_atom": -0.127, "structure_is_from": "the Materials Project"}], "energy_above_that_mixture_meV_per_atom": 17}, "structure": {"cell": {"a": 3.125, "c": 15.791}, "sites": [["Sc", "2g", 0, 0, 0.202], ["Sc", "2g", 0, 0, 0.4003], ["Nb", "1a", 0, 0, 0], ["Co", "1d", 0.5, 0.5, 0.5], ["Co", "2h", 0.5, 0.5, 0.0888], ["Co", "2h", 0.5, 0.5, 0.2982]], "relaxed_in": "r²SCAN", "before_relaxation": {"source": "a calculated one from the Alexandria database", "space_group": "P4/mmm", "cell": {"a": 3.122, "c": 15.603}, "sites": [["Sc", "2g", 0, 0, 0.2011], ["Sc", "2g", 0, 0, 0.4], ["Nb", "1a", 0, 0, 0], ["Co", "1d", 0.5, 0.5, 0.5], ["Co", "2h", 0.5, 0.5, 0.0885], ["Co", "2h", 0.5, 0.5, 0.297]]}}, "notes_on_the_results": {"notes": ["The magnetic order is undecided, since the lowest states are too close to rank with confidence."]}, "run_times": {"relaxation_and_ground_state": ["The learned potential PET-OMat, first guess at the structure, which DFT may not use (10 atoms): 8 s on 4 vCPUs (Intel Xeon).", "r²SCAN single point, 2 runs (10 atoms, spin-polarised): 17 s (64 k-points) and 50 s (324 k-points, light settings) on 4 vCPUs (AMD EPYC).", "r²SCAN relaxation, 6 runs (spin-polarised): from 19 s (10 atoms, 288 k-points, 5 steps) to 63 s (20 atoms, 288 k-points, 4 steps) on 16 vCPUs (AMD EPYC), summing to 3.6 min.", "r²SCAN single point, 12 runs (10 atoms): from 12 s (324 k-points, light settings) to 39 s (576 k-points, spin-polarised) on 4 vCPUs (AMD EPYC), summing to 5.1 min.", "r²SCAN single point, 23 runs (spin-polarised): from 16 s (20 atoms, 162 k-points, light settings) to 85 s (40 atoms, 128 k-points, light settings) on 16 vCPUs (AMD EPYC), summing to 12 min.", "r²SCAN single point with band energies (20 atoms, 288 k-points, bands at 120 k-points, spin-polarised): 52 s on 16 vCPUs (AMD EPYC).", "Together these used 4.7 vCPU-hours."]}}